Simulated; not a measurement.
{"formula": "SrCaCuO3", "space_group": "C2/m", "property": "phonon spectrum", "method": {"name": "harmonic phonons by finite displacements in r²SCAN", "program": "The DFT code for the forces and phonopy 4.13 for the interpolation, with our own scripts for the force constants and sums", "known_error": "In our tests of r²SCAN on magnetic insulators, mostly with a U, the highest optical frequency at Γ, without any longitudinal shift, was typically 1% from the measured one and at worst 35% (17 crystals), and the entropy, which lacks the spins' part, up to 22% too low (4)."}, "notes": ["The force constants are from frozen waves at 8 distinct wavevectors, on a superlattice that is at least 7 Å across.", "Its magnetic state has less symmetry than its space group, as has any distortion that comes with it, which can split modes, and where it makes two kinds of one named point, the softer is listed.", "The LO–TO splitting is from Born charges and ε∞ found by perturbation theory with PBEsol+U, on the crystal as relaxed in PBEsol+U, with a U of 7 eV on Cu, so the longitudinal modes and the highest frequency are less sure than the rest.", "The optical frequencies at Γ are without the shift of the longitudinal modes.", "On a superlattice under 10 Å across the displacements may be off by 5% or more, since it has few of the long waves on which they rest.", "The sums over the modes are given whether or not the crystal survives to each temperature, and leave out anharmonicity, thermal expansion and the spins' part.", "An instability between the calculated wavevectors could be missed, as could a weak one to a uniform strain.", "The Debye temperature is that of a Debye spectrum with the same mean frequency, and can lie far from the usual one, which rests on the sound waves.", "The dispersion's lines are in the reciprocal axes of the conventional cell, and run from Γ up to the wave that doubles the primitive cell. A point with * is interpolated, which is least sure for the lowest branches, and can make a real mode imaginary. At ζ = 0 the longitudinal modes have their shift for that direction. On a superlattice under 10 Å across, a low mode with * can be off by half or more, as one was in our test of HfVGe. The moments make some equivalent directions unlike. Each line is only one of those, and its indices don't say which.", "Wavevectors q are in the reciprocal axes of the conventional cell.", "The remaining notes are on the crystal's structure and ground state.", "r²SCAN can choose the wrong magnetic order, or give one to a crystal that really has none."], "caution": "The crystal's structure or ground state is in some doubt; see the notes after the results.", "structure": {"cell": {"a": 12.828, "b": 3.841, "c": 6.774, "beta": 105.24}, "sites": [["Sr", "4i", 0.1471, 0, 0.0754], ["Ca", "4i", 0.1492, 0, 0.5721], ["Cu", "4i", 0.4987, 0, 0.7318], ["O", "4i", 0.0008, 0, 0.2675], ["O", "4i", 0.3404, 0, 0.6593], ["O", "4i", 0.3445, 0, 0.184]], "relaxed_in": "r²SCAN", "starting_structure": "a calculated one from the Alexandria database"}, "values": {"has_imaginary_modes": false, "highest_frequency_cm-1": 632, "optical_frequencies_at_gamma_cm-1": [117, 120, 130, 133, 145, 164, 165, 168, 173, 188, 190, 203, 207, 238, 260, 274, 277, 306, 313, 317, 329, 332, 354, 359, 379, 390, 401, 460, 490, 492, 511, 595, 599], "highest_longitudinal_frequency_at_gamma_cm-1": 632, "frequencies_at_zone_boundary_cm-1": {"q = (0, 0, 1/2)": [69, 78, 85, 87, 121, 125, 130, 152, 163, 172, 179, 188, 191, 202, 224, 243, 252, 259, 265, 289, 295, 300, 319, 325, 344, 345, 383, 386, 412, 431, 469, 495, 502, 515, 595, 598], "q = (1, 0, 0)": [75, 91, 96, 102, 120, 137, 138, 153, 154, 161, 166, 172, 174, 194, 198, 216, 222, 249, 274, 277, 301, 304, 313, 328, 345, 354, 356, 379, 390, 422, 473, 494, 559, 565, 595, 599], "q = (1, 0, 1/2)": [91, 99, 105, 109, 126, 131, 144, 151, 163, 165, 174, 191, 191, 198, 203, 234, 250, 251, 268, 291, 301, 304, 315, 316, 345, 350, 353, 359, 407, 410, 496, 507, 531, 538, 595, 599], "q = (1/2, 1/2, 0)": [98, 126, 127, 132, 145, 150, 166, 173, 175, 187, 208, 215, 218, 218, 222, 244, 246, 248, 256, 260, 266, 278, 306, 313, 320, 322, 372, 394, 395, 412, 416, 472, 484, 506, 543, 552], "q = (1/2, 1/2, 1/2)": [123, 138, 141, 144, 152, 157, 163, 170, 177, 187, 195, 202, 219, 224, 227, 242, 249, 249, 253, 270, 275, 286, 295, 300, 311, 319, 374, 382, 410, 413, 443, 452, 489, 493, 545, 550]}, "dispersion_cm-1": {"(ζ, 0, 0)": {"ζ = 0": [0, 0, 0, 117, 121, 130, 133, 145, 164, 165, 169, 173, 188, 190, 203, 207, 259, 260, 277, 278, 306, 313, 317, 329, 332, 354, 359, 379, 390, 427, 472, 492, 511, 588, 595, 599], "ζ = 1/2*": [41, 57, 91, 115, 117, 127, 132, 147, 152, 162, 165, 170, 188, 195, 197, 217, 245, 255, 273, 279, 305, 307, 318, 329, 340, 348, 354, 382, 391, 424, 479, 489, 529, 583, 595, 599], "ζ = 1": [75, 91, 96, 102, 120, 137, 138, 153, 154, 161, 166, 172, 174, 194, 198, 216, 222, 249, 274, 277, 301, 304, 313, 328, 345, 354, 356, 379, 390, 422, 473, 494, 559, 565, 595, 599]}, "(0, ζ, 0)": {"ζ = 0": [0, 0, 0, 117, 121, 130, 133, 145, 164, 165, 168, 173, 188, 203, 207, 214, 238, 260, 273, 277, 306, 313, 317, 330, 354, 359, 379, 381, 390, 401, 460, 490, 492, 511, 595, 632], "ζ = 1/2*": [99, 123, 129, 132, 147, 155, 156, 170, 177, 199, 205, 209, 216, 220, 225, 243, 244, 247, 254, 264, 269, 277, 306, 309, 320, 329, 372, 379, 392, 415, 449, 450, 475, 515, 543, 552], "ζ = 1": [75, 91, 96, 102, 120, 137, 138, 153, 154, 161, 166, 172, 174, 194, 198, 216, 222, 249, 274, 277, 301, 304, 313, 328, 345, 354, 356, 379, 390, 422, 473, 494, 559, 565, 595, 599]}, "(0, 0, ζ)": {"ζ = 0": [0, 0, 0, 117, 121, 130, 133, 145, 164, 168, 173, 185, 188, 190, 207, 222, 240, 260, 274, 277, 313, 317, 329, 332, 353, 354, 379, 389, 390, 438, 468, 492, 507, 511, 595, 599], "ζ = 1/4*": [39, 44, 74, 108, 112, 125, 139, 148, 157, 172, 178, 187, 189, 194, 224, 236, 242, 255, 267, 273, 306, 318, 328, 334, 336, 352, 381, 387, 403, 435, 469, 494, 504, 513, 595, 599], "ζ = 1/2": [69, 78, 85, 87, 121, 125, 130, 152, 163, 172, 179, 188, 191, 202, 224, 243, 252, 259, 265, 289, 295, 300, 319, 325, 344, 345, 383, 386, 412, 431, 469, 495, 502, 515, 595, 598]}}, "density_of_states": {"bin_width_cm-1": 40, "percent_of_modes": [0, 1, 6, 13, 13, 11, 13, 10, 5, 6, 6, 4, 5, 2, 3, 1]}, "mean_frequency_cm-1": 282, "mean_frequency_by_element_cm-1": {"Sr": 155, "Ca": 217, "Cu": 228, "O": 365}, "debye_temperature_of_the_mean_frequency_K": 542, "widest_gap_cm-1": 0, "zero_point_energy_meV_per_atom": 52.5, "vibrational_free_energy_meV_per_atom": {"50 K": 52, "100 K": 51, "200 K": 41, "298 K": 22, "600 K": -76, "1000 K": -262}, "vibrational_entropy_J_per_K_mol_atoms": {"50 K": 1.0, "100 K": 5.1, "200 K": 14.7, "298 K": 22.4, "600 K": 38.3, "1000 K": 50.7}, "isochoric_heat_capacity_J_per_K_mol_atoms": {"50 K": 2.9, "100 K": 9.6, "200 K": 17.7, "298 K": 21.0, "600 K": 23.8, "1000 K": 24.5}, "isochoric_specific_heat_at_298_K_J_per_g_K": 0.527, "mean_on_site_force_constant_N_per_m": {"Sr": 139, "Ca": 122, "Cu": 245, "O": 140}, "rms_displacement_along_one_axis_at_298_K_Å": {"Sr": 0.072, "Ca": 0.077, "Cu": 0.068, "O": 0.083}, "rms_displacement_along_one_axis_at_0_K_Å": {"Sr": 0.037, "Ca": 0.047, "Cu": 0.038, "O": 0.058}, "rms_displacement_by_axis_at_298_K_Å": {"Sr": {"a": 0.067, "b": 0.075, "c": 0.074}, "Ca": {"a": 0.072, "b": 0.084, "c": 0.077}, "Cu": {"a": 0.064, "b": 0.059, "c": 0.082}, "O": {"a": 0.075, "b": 0.078, "c": 0.096}}}, "ground_state": {"method": "r²SCAN", "program": "dft", "energy_above_hull_meV_per_atom": 8, "magnetic_order": "antiferromagnetic"}, "notes_on_the_results": {"notes": ["The zone's boundary is listed only where a wave doubles the cell. The softest mode there has 64% of its kinetic energy on Sr, 20% on Cu and 14% on O, and moves the atoms mostly along b. Sr moves furthest.", "The spectrum has no gap wider than 6 cm⁻¹.", "The forces are those of its calculated antiferromagnetic order at 0 K.", "The remaining notes are on the crystal's structure and ground state.", "Without a U, the gap in r²SCAN of a compound with moments on an open d shell can be several times too narrow."]}, "run_times": {"this_property": ["r²SCAN single point, 163 runs (spin-polarised): from 36 s (24 atoms, 96 k-points) to 3.4 min (48 atoms, 48 k-points) on 16 vCPUs, summing to 3.6 h.", "PBEsol+U single point, 3 runs (24 atoms, spin-polarised): from 11 s (36 k-points) to 18 s (140 k-points) on 16 vCPUs (AMD EPYC), summing to 40 s.", "PBEsol+U single point, 2 runs (24 atoms, 18 k-points, spin-polarised, light settings): 12 to 13 s each on 4 vCPUs (AMD EPYC).", "PBEsol+U search for the lowest filling of the orbitals, 2 runs (24 atoms, 12 k-points, spin-polarised, light settings): 15 to 18 s each on 4 vCPUs (AMD EPYC).", "PBEsol+U relaxation (24 atoms, 36 k-points, spin-polarised, 5 steps): 16 s on 16 vCPUs (AMD EPYC).", "PBEsol+U single point with band energies, 3 runs (24 atoms, 140 k-points, spin-polarised): from 37 s (bands at 45 k-points) to 60 s (bands at 141 k-points) on 16 vCPUs (AMD EPYC), summing to 2.5 min.", "PBEsol+U DFPT permittivity and Born charges with their ground state (24 atoms, 80 k-points, further k-points of its own for the field's response, spin-polarised): 4.8 min on 16 vCPUs (AMD EPYC).", "phonopy, phonon spectrum and thermal properties from given force constants (12 atoms): 7 s on 4 vCPUs (AMD EPYC).", "phonopy, phonon density of states from given force constants (12 atoms): 4 s on 4 vCPUs (AMD EPYC).", "phonopy, phonon dispersion from given force constants (12 atoms): 2 s on 4 vCPUs (AMD EPYC).", "Together these used 59 vCPU-hours."]}}